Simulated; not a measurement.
{"formula": "KNa2BO3", "space_group": "Pmmn", "property": "infrared spectrum", "method": {"name": "r²SCAN, from the harmonic vibrations at Γ and the Born charges", "program": "dft", "known_error": "In our tests of r²SCAN on 200 measured infrared and Raman lines of 41 crystals, half of the frequencies were within 1.6% and nine in ten within 7%, soft ones worst, but no intensity was compared with a measurement."}, "notes": ["By symmetry, the optical modes are 7Ag + 2B1g + 6B2g + 6B3g, seen in Raman spectra alone; 6B1u + 5B2u + 5B3u, seen in infrared spectra alone; and 2Au, seen in neither.", "Only a few kinds of bond are examined in naming a mode's motion, so it may also stretch others.", "The lines are at their harmonic, transverse frequencies. Stability away from Γ wasn't calculated. Intensities are areas, averaged over directions and for a mole of the formula as it's written. A relative one has the largest as 100, and is null where symmetry forbids the line. Brackets give the direction of the field that is absorbed. Only the main shares of the kinetic energy are given.", "The remaining notes are on the crystal's structure and ground state.", "The gap in r²SCAN is typically 20 to 30% too narrow, by our tests."], "caution": "Some of these results are doubtful; see the notes after them.", "values": {"infrared_active_lines": 16, "strongest_line_cm-1": 1162, "its_intensity_km_per_mol": 1035, "total_intensity_km_per_mol": 2982, "highest_polar_longitudinal_frequency_cm-1": 1340, "lines": [{"frequency_cm-1": 101, "symmetry": "B3g", "relative_intensity": null, "raman_active": true, "kinetic_energy": "K 92%"}, {"frequency_cm-1": 106, "symmetry": "B2u (∥ b)", "relative_intensity": 5, "raman_active": false, "kinetic_energy": "K 71%"}, {"frequency_cm-1": 115, "symmetry": "Ag", "relative_intensity": null, "raman_active": true, "kinetic_energy": "K 77%, Na 16%"}, {"frequency_cm-1": 117, "symmetry": "B2g", "relative_intensity": null, "raman_active": true, "kinetic_energy": "K 82%"}, {"frequency_cm-1": 126, "symmetry": "Au", "relative_intensity": null, "raman_active": false, "kinetic_energy": "Na 54%, O 46%"}, {"frequency_cm-1": 136, "symmetry": "B3u (∥ a)", "relative_intensity": 3, "raman_active": false, "kinetic_energy": "K 70%, Na 19%"}, {"frequency_cm-1": 137, "symmetry": "B3g", "relative_intensity": null, "raman_active": true, "kinetic_energy": "Na 50%, O 47%"}, {"frequency_cm-1": 150, "symmetry": "Ag", "relative_intensity": null, "raman_active": true, "kinetic_energy": "O 50%, Na 19%, K 19%", "motion": "shifts BO₃ groups"}, {"frequency_cm-1": 154, "symmetry": "B1u (∥ c)", "relative_intensity": 8, "raman_active": false, "kinetic_energy": "K 70%, O 22%"}, {"frequency_cm-1": 168, "symmetry": "B2g", "relative_intensity": null, "raman_active": true, "kinetic_energy": "O 64%", "motion": "shifts BO₃ groups"}, {"frequency_cm-1": 180, "symmetry": "B2u (∥ b)", "relative_intensity": 0, "raman_active": false, "kinetic_energy": "O 59%, Na 39%", "motion": "turns BO₃ groups"}, {"frequency_cm-1": 191, "symmetry": "B3u (∥ a)", "relative_intensity": 5, "raman_active": false, "kinetic_energy": "O 91%", "motion": "turns BO₃ groups"}, {"frequency_cm-1": 194, "symmetry": "B2g", "relative_intensity": null, "raman_active": true, "kinetic_energy": "O 81%, Na 16%", "motion": "turns BO₃ groups"}, {"frequency_cm-1": 197, "symmetry": "B1g", "relative_intensity": null, "raman_active": true, "kinetic_energy": "Na 59%, O 41%"}, {"frequency_cm-1": 222, "symmetry": "B3g", "relative_intensity": null, "raman_active": true, "kinetic_energy": "Na 94%"}, {"frequency_cm-1": 223, "symmetry": "B2u (∥ b)", "relative_intensity": 4, "raman_active": false, "kinetic_energy": "Na 63%, O 35%"}, {"frequency_cm-1": 223, "symmetry": "Au", "relative_intensity": null, "raman_active": false, "kinetic_energy": "O 54%, Na 46%"}, {"frequency_cm-1": 235, "symmetry": "B3g", "relative_intensity": null, "raman_active": true, "kinetic_energy": "O 51%, Na 45%"}, {"frequency_cm-1": 264, "symmetry": "Ag", "relative_intensity": null, "raman_active": true, "kinetic_energy": "Na 69%, O 25%"}, {"frequency_cm-1": 267, "symmetry": "B3u (∥ a)", "relative_intensity": 20, "raman_active": false, "kinetic_energy": "O 49%, Na 44%"}, {"frequency_cm-1": 270, "symmetry": "B1g", "relative_intensity": null, "raman_active": true, "kinetic_energy": "O 59%, Na 41%", "motion": "turns BO₃ groups"}, {"frequency_cm-1": 277, "symmetry": "B2g", "relative_intensity": null, "raman_active": true, "kinetic_energy": "Na 70%, O 24%"}, {"frequency_cm-1": 278, "symmetry": "B1u (∥ c)", "relative_intensity": 20, "raman_active": false, "kinetic_energy": "Na 67%, O 26%"}, {"frequency_cm-1": 279, "symmetry": "Ag", "relative_intensity": null, "raman_active": true, "kinetic_energy": "Na 96%"}, {"frequency_cm-1": 279, "symmetry": "B2u (∥ b)", "relative_intensity": 19, "raman_active": false, "kinetic_energy": "Na 52%, O 42%"}, {"frequency_cm-1": 286, "symmetry": "B3g", "relative_intensity": null, "raman_active": true, "kinetic_energy": "O 79%", "motion": "shifts BO₃ groups"}, {"frequency_cm-1": 309, "symmetry": "B1u (∥ c)", "relative_intensity": 3, "raman_active": false, "kinetic_energy": "Na 97%"}, {"frequency_cm-1": 553, "symmetry": "B3u (∥ a)", "relative_intensity": 1, "raman_active": false, "kinetic_energy": "O 91%", "motion": "bends BO₃ groups"}, {"frequency_cm-1": 561, "symmetry": "B2g", "relative_intensity": null, "raman_active": true, "kinetic_energy": "O 91%", "motion": "bends BO₃ groups"}, {"frequency_cm-1": 609, "symmetry": "Ag", "relative_intensity": null, "raman_active": true, "kinetic_energy": "O 91%", "motion": "bends BO₃ groups"}, {"frequency_cm-1": 611, "symmetry": "B1u (∥ c)", "relative_intensity": 0, "raman_active": false, "kinetic_energy": "O 90%", "motion": "bends BO₃ groups"}, {"frequency_cm-1": 788, "symmetry": "B2u (∥ b)", "relative_intensity": 6, "raman_active": false, "kinetic_energy": "B 84%, O 16%", "motion": "bends BO₃ groups"}, {"frequency_cm-1": 791, "symmetry": "B3g", "relative_intensity": null, "raman_active": true, "kinetic_energy": "B 82%, O 18%", "motion": "bends BO₃ groups"}, {"frequency_cm-1": 908, "symmetry": "Ag", "relative_intensity": null, "raman_active": true, "kinetic_energy": "O 100%", "motion": "stretches B–O symmetrically"}, {"frequency_cm-1": 909, "symmetry": "B1u (∥ c)", "relative_intensity": 0, "raman_active": false, "kinetic_energy": "O 100%", "motion": "stretches B–O symmetrically"}, {"frequency_cm-1": 1162, "symmetry": "B3u (∥ a)", "relative_intensity": 100, "raman_active": false, "kinetic_energy": "B 74%, O 26%", "motion": "stretches B–O antisymmetrically"}, {"frequency_cm-1": 1193, "symmetry": "B2g", "relative_intensity": null, "raman_active": true, "kinetic_energy": "B 73%, O 26%", "motion": "stretches B–O antisymmetrically"}, {"frequency_cm-1": 1254, "symmetry": "B1u (∥ c)", "relative_intensity": 94, "raman_active": false, "kinetic_energy": "B 74%, O 26%", "motion": "stretches B–O antisymmetrically"}, {"frequency_cm-1": 1255, "symmetry": "Ag", "relative_intensity": null, "raman_active": true, "kinetic_energy": "B 74%, O 26%", "motion": "stretches B–O antisymmetrically"}]}, "structure": {"origin_choice": 2, "cell": {"a": 5.581, "b": 5.983, "c": 5.55}, "sites": [["K", "2a", 0.25, 0.25, 0.0779], ["Na", "4e", 0.25, 0.5208, 0.6255], ["B", "2b", 0.25, 0.75, 0.2041], ["O", "2b", 0.25, 0.75, 0.9558], ["O", "4f", 0.5371, 0.25, 0.6648]], "relaxed_in": "r²SCAN", "starting_structure": "a measured one from the Crystallography Open Database"}, "ground_state": {"method": "r²SCAN", "program": "dft", "energy_above_hull_meV_per_atom": 0, "magnetic_order": "none"}, "notes_on_the_results": {"notes": ["The second strongest line, at 1254 cm⁻¹, is 94% as strong as the strongest, so a small error could make them change places.", "The Born charges, as means over directions and each element's atoms, are 1.14 for K, 1.00 for Na, 1.68 for B and −1.61 for O. A line's dipole needn't follow from the mean Born charges, since their principal values run from 0.20 to 2.45 for B and from −2.32 to −1.10 for O."]}, "run_times": {"this_property": ["r²SCAN DFPT Γ-point phonons, permittivity and Born charges with their ground state (14 atoms, 54 k-points, further k-points of its own for the field's response): 24 s on 16 vCPUs (AMD EPYC)."]}}